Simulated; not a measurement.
{"formula": "Ti2TaGe6", "space_group": "C222", "property": "electric field gradients and quadrupole couplings", "method": {"name": "r²SCAN", "program": "dft", "known_error": "In our tests on 74 crystals, 83 quadrupole couplings of various elements lay typically 10% from the measured ones, and within 25% four times in five, though small ones can be far off."}, "notes": ["The gradients are for atoms at rest. Vzz is the tensor's principal value of largest size. A coupling is the size of eQVzz/h, for the isotope's tabulated quadrupole moment Q (Stone, IAEA, INDC(NDS)-0833, 2021). A site's number counts its element's sites in the structure's order.", "Spin–orbit coupling is left out, which can move the gradients at and beside Ta. In our tests it moved some heavy elements' by next to nothing, and Bi's in Bi₂Se₃ by over half."], "caution": "Some of these results are doubtful; see the notes after them.", "values": {"sites": {"Ti": {"Vzz_1e21_V_per_m2": 0.78, "asymmetry": 0.57, "Vzz_axis": "towards a neighbouring Ge", "isotope": "49Ti", "quadrupole_coupling_size_MHz": 4.65, "highest_NQR_line_MHz": 0.961}, "Ta": {"Vzz_1e21_V_per_m2": -3.51, "asymmetry": 0.28, "isotope": "181Ta", "quadrupole_coupling_size_MHz": 269, "highest_NQR_line_MHz": 57.1}, "Ge1": {"Vzz_1e21_V_per_m2": -7.2, "asymmetry": 0.8, "isotope": "73Ge", "quadrupole_coupling_size_MHz": 34.1, "highest_NQR_line_MHz": 5.38}, "Ge2": {"Vzz_1e21_V_per_m2": -8.42, "asymmetry": 0.52, "isotope": "73Ge", "quadrupole_coupling_size_MHz": 39.9, "highest_NQR_line_MHz": 6.5}}}, "structure": {"cell": {"a": 4.932, "b": 8.524, "c": 6.775}, "sites": [["Ti", "4k", 0.25, 0.25, 0.668], ["Ta", "2a", 0, 0, 0], ["Ge", "4g", 0, 0.3334, 0], ["Ge", "8l", 0.2442, 0.4167, 0.3354]], "relaxed_in": "r²SCAN", "starting_structure": "a calculated one from the Alexandria database"}, "ground_state": {"method": "r²SCAN", "program": "dft", "energy_above_hull_meV_per_atom": 47, "magnetic_order": "none"}, "notes_on_the_results": {"notes": ["At Ta, Ge1 and Ge2, a coarser mesh of k-points may change the gradient by up to a quarter, or by 0.04 × 10²¹ V/m² where it is small."]}, "run_times": {"this_property": ["r²SCAN single point with electric field gradients, 2 runs (9 atoms): 20 s (1,280 k-points) and 34 s (2,800 k-points) on 16 vCPUs (AMD EPYC)."]}}